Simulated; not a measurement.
{"formula": "CaZnSnAs2", "space_group": "Cmc2_1", "property": "orbital make-up of the electronic states", "method": {"name": "r²SCAN, with Löwdin's projections of the states", "program": "our DFT code", "known_error": "In our tests on 61 crystals, our DFT code and VASP agreed within 0.05 eV on a centre and 1 point on a share nine times in ten, but another choice of orbitals often changes a share by 10 to 60% of itself, and typically moves a centre by 0.1 eV, or by 0.3 for an early metal's d and 0.7 for a metal's p."}, "notes": ["Our DFT code projects the states on free atoms' orbitals, made orthogonal by Löwdin's method, and our own script averages over energy, so counts and shares are approximate.", "A shell's centre is the mean energy of the middle 80% of its filled states, over all its element's atoms, and its marks are the means around their 10% and 90% points. Its count includes its share of the bonds, so a formally empty shell has one too.", "In our tests against measurement (in arXiv:1505.05245 and arXiv:2007.11150), r²SCAN put the d states of Zn and Cd 1.6 to 3.2 eV too high.", "Energies are from the valence-band top, and states are counted down to −17 eV. A shell may have gaps between its marks, so its centre is a mean and needn't be a level. Weight in a distant band can pull a mark far out, and the centre too.", "The shares of the highest filled and the lowest empty state are means over any states that are degenerate with them. Those within 0.3 eV can differ, since a flatter band nearby can outweigh that state.", "The rest of the states lies in shells that aren't named, such as most elements' outer s, or in no orbital, as between the atoms. Most metals' empty p shells aren't projected on, so their neighbours' counts and shares take in part of that weight.", "The empty d shell of Ca is projected on for the shares, and not for the counts.", "The d shell of Ca is wide enough to take in part of the neighbours' states, so its weight in the filled states can be too high.", "These states are calculated without spin–orbit coupling, which would split Sn 5p."], "structure": {"cell": {"a": 4.095, "b": 14.641, "c": 8.237}, "sites": [["Ca", "4a", 0, 0.1757, 0], ["Zn", "4a", 0, 0.3967, 0.1929], ["Sn", "4a", 0, 0.0841, 0.3632], ["As", "4a", 0, 0.1957, 0.6355], ["As", "4a", 0, 0.4746, 0.4678]], "relaxed_in": "r²SCAN", "starting_structure": "a calculated one from the Open Quantum Materials Database"}, "values": {"filled_shells": {"Zn 3d": {"electrons_per_atom": 10.0, "centre_eV": -7.26, "lower_mark_eV": -7.5, "upper_mark_eV": -6.9}, "Sn 5s": {"electrons_per_atom": 1.7, "centre_eV": -6.35, "lower_mark_eV": -10.5, "upper_mark_eV": -1.5}, "Sn 5p": {"electrons_per_atom": 2.3, "centre_eV": null, "lower_mark_eV": null, "upper_mark_eV": -0.9}, "As 4s": {"electrons_per_atom": 1.7, "centre_eV": -10.66, "lower_mark_eV": -11.9, "upper_mark_eV": -5.8}, "As 4p": {"electrons_per_atom": 4.4, "centre_eV": -2.5, "lower_mark_eV": -5.8, "upper_mark_eV": -0.8}}, "shares_within_0.3_eV_of_the_valence_band_top_percent": {"As 4p": 61, "Sn 5p": 14, "Sn 5s": 10, "Ca 3d": 9, "Zn 3d": 1, "As 4s": 1, "the rest": 5}, "shares_within_0.3_eV_of_the_conduction_band_bottom_percent": {"Sn 5p": 35, "Ca 3d": 15, "As 4p": 15, "As 4s": 5, "Sn 5s": 3, "the rest": 27}, "shares_of_the_highest_filled_state_percent": {"As 4p": 68, "Sn 5s": 10, "Sn 5p": 10, "Ca 3d": 6, "Zn 3d": 1, "the rest": 4}, "shares_of_the_lowest_empty_state_percent": {"Sn 5p": 37, "As 4p": 15, "Ca 3d": 11, "As 4s": 3, "the rest": 34}}, "ground_state": {"method": "r²SCAN", "program": "our DFT code", "energy_above_hull_meV_per_atom": 84, "magnetic_order": "none"}, "notes_on_the_results": {"notes": ["Part of Sn 5p lies far down, among the s bands, which pull its lower mark down to −10.0 eV, and can pull its centre too, which comes out at −3.20 eV, so neither is given as a value.", "The remaining notes are on the crystal's structure and ground state.", "At its size, the gap in r²SCAN is typically 20 to 40% too narrow, by our tests, and can be under half the real one."]}, "run_times": {"this_property": ["Our DFT code, r²SCAN single point with density of states, 2 runs (10 atoms, 147 k-points, 1,372-point k-mesh for the density of states): 38 to 66 s each on 16 vCPUs.", "Of these, the runs added for the analysis of the shells (methods run: r²SCAN) used 18 vCPU-minutes.", "Of these, the runs added for the analysis of the band edges (methods run: r²SCAN) used 10 vCPU-minutes.", "A calculation may also rest on runs that weren't added for it."]}}